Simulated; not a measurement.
{"formula": "W3NiRh4", "space_group": "I4/mmm", "property": "optical response and colour of a metal", "method": {"name": "r²SCAN", "program": "dft", "known_error": "In our tests on 21 metals, its reflectance near 633 nm missed the measured one by 4 percentage points in the median, but by 19 to 28 in copper, TiN and AuAl₂, and in an earlier test by 38 in VN."}, "notes": ["The spectrum is that of independent particles, without local fields or spin–orbit coupling. The free electrons' damping isn't calculated, but taken as 0.1 eV. The transitions between bands are smeared by 0.1 eV, and their lifetimes, which would smooth peaks and dips, are left out.", "A reflectance is a flat surface's at normal incidence, and the colour is that of its mirror reflection in daylight. They and ε are means over polarisations. The film is free-standing and has that mean ε, and the sunlight is AM1.5G. The sphere is far smaller than the wavelength, and a value for a range is a mean over photon energy.", "The lowest plasmon is taken as the first energy at which ε₁ rises through zero with an ε₂ under 2, or under 5 if that zero is sharp. The strongest peak of energy loss can lie far higher. Over 8 eV ε₁ often grazes zero, so the plasmon can be many eV wide, and another zero could have counted. Its energy hasn't been tested against measurement."], "structure": {"cell": {"a": 3.85, "c": 15.123}, "sites": [["W", "2a", 0, 0, 0], ["W", "4e", 0, 0, 0.2539], ["Ni", "2b", 0, 0, 0.5], ["Rh", "8g", 0, 0.5, 0.1206]], "relaxed_in": "r²SCAN", "starting_structure": "a calculated one from the Alexandria database"}, "values": {"unscreened_plasma_energy_of_free_electrons_eV": 4.25, "least_unscreened_plasma_energy_over_polarisations_eV": 2.96, "polarisation_of_plasmon_and_onset": "across c", "lowest_plasmon_eV": 10.19, "interband_onset_eV": null, "reflectance_percent": {"450 nm": 63, "550 nm": 64, "633 nm": 63, "650 nm": 63}, "permittivity_at_633_nm": {"ε1": 4.2, "ε2": 41}, "interband_ε2": {"0.5 eV": 82, "0.75 eV": 52, "1 eV": 53, "1.25 eV": 52, "1.5 eV": 41, "2 eV": 41, "3 eV": 30, "5 eV": 11}, "colour_CIELAB": {"L*": 84, "a*": 0, "b*": 0, "C*": 0}, "sunlight_absorbed_by_an_opaque_piece_percent": 35, "daylight_through_a_10_nm_film_percent": 10, "width_of_hyperbolic_range_eV": 0.0, "absorption_of_a_small_sphere_in_water_um2_per_um3": {"400 to 700 nm": 7.5, "700 to 1350 nm": 2.9}, "mean_interband_ε2_from_800_to_2500_nm": 54}, "ground_state": {"method": "r²SCAN", "program": "dft", "energy_above_hull_meV_per_atom": 63, "magnetic_order": "none"}, "notes_on_the_results": {"notes": ["The free electrons' plasma energy is 4.25 eV (4.8 across c and 3.0 along c). The plasmon is given for light polarised across c, where the crystal conducts best. That polarisation's ε₁ first rises through zero at 0.92 eV, but with an ε₂ of 50 that is too damped to count as a plasmon. The lowest zero that is sharp, or has little loss, is the plasmon at 10.19 eV.", "For light polarised across c, the ε₂ of the transitions between bands is already over 1 at 0.3 eV, the lowest energy that is looked at, so no onset is given. A clear window, in which it stays under 1 just above the plasmon, is looked for only where the plasmon lies under 5 eV.", "The absorption of a small sphere of it in water has no strong, clear peak between 0.5 and 5 eV, but rises to 44 μm² per μm³ by 5 eV. The sphere's plasmon needs ε₁ near −3.5 and a small ε₂.", "From 0.43 eV to 0.91 eV, ε₁ is negative for one polarisation and positive for another, and that is the widest of several such stretches. But to count as hyperbolic it has to be larger in size than ε₂ in both, and no such range is 0.05 eV wide. Within that stretch it comes nearest at 0.77 eV, where ε is −19 + 52i across c and 21 + 61i along c."]}, "run_times": {"this_property": ["r²SCAN single point with independent-particle optics (8 atoms, 512 k-points, 141 bands, k·p interpolation between the k-points): 1.8 min on 4 vCPUs (AMD EPYC)."]}}